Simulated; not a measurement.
{"series": "A free film of a compound in the phase polar orthorhombic (Pca2₁) with (010) faces, 6 layers of cations thick, at its crystal's own lattice, bare", "what_changes": "the compound", "about": "These values are gathered from the members' own records, and the series may have further members that aren't given here. A pair of members is compared in the methods that have both. The methods disagree on it if two put it in opposite orders, each by more than any stated margin, and it's otherwise too close to tell if one is within that margin. Signs are counted likewise. A percentage is null where the mean size is within the margin. Agreement between methods doesn't show that they're right.", "quantities": [{"quantity": "the mean surface energy of its two faces, in J/m²", "methods_and_checks": ["Single points, in VASP unless another code is named, on r²SCAN+rVV10 structures that the learned potential PET-MAD searched, at 0 K with static nuclei. One-shot HSE06 is HSE06's energy and levels on r²SCAN+rVV10's orbitals, without self-consistency. r²SCAN+rVV10's bare surface energies, as means over Wulff shapes, against 17 measured on oxides, nearly all by calorimetry on powders: 28% off on average (our mark is 25%), and 7 are too large in size; the changes between them are 79% off (mark 50%), and 37 of 49 go the right way. This missed our marks. The measurements disagree too: monoclinic ZrO2 has 3.45 J/m² by its heat of solution (Radha et al., 2009), and 1.93 by that of adsorbing water (Drazin and Castro, 2015). r²SCAN+rVV10's shifts of the outer atoms, against 18 from diffraction on TiO2, Al2O3, MgO and ZnO: 64% off on average (our mark is 40%), and 12 are too large in size; 16 of 18 have the right sign. This missed our marks. A search with twice the effort, from another seed, found a lower form, by over 0.02 J/m², in 0 of 40 bare films that keep their phase. The largest gain was 0.00 J/m², or 0% of their mean surface energy. The records give the forms so found, but a film with no such start may have missed as much."], "members": [{"member": "HfO2", "note": "A film that we count as having left this phase is 0.44 J/m² lower in r²SCAN+rVV10. Any faces with which it leaves its phase are passed over, so its faces needn't be those that it has at other thicknesses.", "r²SCAN+rVV10": 2.33, "r²SCAN": 2.08, "PBEsol": 1.915, "LDA": 2.131, "one-shot HSE06": 1.934, "HSE06": 1.928}, {"member": "ZrO2", "note": "A film that we count as having left this phase is 0.37 J/m² lower in r²SCAN+rVV10. Any faces with which it leaves its phase are passed over, so its faces needn't be those that it has at other thicknesses.", "r²SCAN+rVV10": 2.093, "r²SCAN": 1.862, "PBEsol": 1.709, "LDA": 1.929, "one-shot HSE06": 1.748, "HSE06": 1.745}, {"member": "Hf0.5Zr0.5O2", "note": "A film that we count as having left this phase is 0.40 J/m² lower in r²SCAN+rVV10. Any faces with which it leaves its phase are passed over, so its faces needn't be those that it has at other thicknesses.", "r²SCAN+rVV10": 2.201, "r²SCAN": 1.961, "PBEsol": 1.805, "LDA": 2.024, "one-shot HSE06": 1.833, "HSE06": 1.829}], "agreement": {"margin": 0.02, "all methods": {"on_each_member's_sign": {"agree": 3, "disagree": 0}, "on_each_pair's_order": {"agree": 3, "disagree": 0}}, "r²SCAN against r²SCAN+rVV10": {"on_each_member's_sign": {"agree": 3, "disagree": 0}, "on_each_pair's_order": {"agree": 3, "disagree": 0}, "mean_difference": -0.24, "mean_absolute_difference_as_percent_of_the_mean_size": 10.9, "mean_absolute_difference_in_changes_between_members_as_percent_of_their_mean_size": 8.0}, "PBEsol against r²SCAN+rVV10": {"on_each_member's_sign": {"agree": 3, "disagree": 0}, "on_each_pair's_order": {"agree": 3, "disagree": 0}, "mean_difference": -0.398, "mean_absolute_difference_as_percent_of_the_mean_size": 18.0, "mean_absolute_difference_in_changes_between_members_as_percent_of_their_mean_size": 13.1}, "LDA against r²SCAN+rVV10": {"on_each_member's_sign": {"agree": 3, "disagree": 0}, "on_each_pair's_order": {"agree": 3, "disagree": 0}, "mean_difference": -0.18, "mean_absolute_difference_as_percent_of_the_mean_size": 8.2, "mean_absolute_difference_in_changes_between_members_as_percent_of_their_mean_size": 14.8}, "one-shot HSE06 against r²SCAN+rVV10": {"on_each_member's_sign": {"agree": 3, "disagree": 0}, "on_each_pair's_order": {"agree": 3, "disagree": 0}, "mean_difference": -0.37, "mean_absolute_difference_as_percent_of_the_mean_size": 16.7, "mean_absolute_difference_in_changes_between_members_as_percent_of_their_mean_size": 21.5}, "HSE06 against r²SCAN+rVV10": {"on_each_member's_sign": {"agree": 3, "disagree": 0}, "on_each_pair's_order": {"agree": 3, "disagree": 0}, "mean_difference": -0.374, "mean_absolute_difference_as_percent_of_the_mean_size": 16.9, "mean_absolute_difference_in_changes_between_members_as_percent_of_their_mean_size": 22.8}}}, {"quantity": "the film's energy over the compound's usual crystal, in meV per cation", "methods_and_checks": ["Single points, in VASP unless another code is named, on r²SCAN+rVV10 structures that the learned potential PET-MAD searched, at 0 K with static nuclei. One-shot HSE06 is HSE06's energy and levels on r²SCAN+rVV10's orbitals, without self-consistency. r²SCAN+rVV10's bare surface energies, as means over Wulff shapes, against 17 measured on oxides, nearly all by calorimetry on powders: 28% off on average (our mark is 25%), and 7 are too large in size; the changes between them are 79% off (mark 50%), and 37 of 49 go the right way. This missed our marks. The measurements disagree too: monoclinic ZrO2 has 3.45 J/m² by its heat of solution (Radha et al., 2009), and 1.93 by that of adsorbing water (Drazin and Castro, 2015). r²SCAN+rVV10's shifts of the outer atoms, against 18 from diffraction on TiO2, Al2O3, MgO and ZnO: 64% off on average (our mark is 40%), and 12 are too large in size; 16 of 18 have the right sign. This missed our marks. A search with twice the effort, from another seed, found a lower form, by over 0.02 J/m², in 0 of 40 bare films that keep their phase. The largest gain was 0.00 J/m², or 0% of their mean surface energy. The records give the forms so found, but a film with no such start may have missed as much."], "members": [{"member": "HfO2", "note": "A film that we count as having left this phase is 0.44 J/m² lower in r²SCAN+rVV10. Any faces with which it leaves its phase are passed over, so its faces needn't be those that it has at other thicknesses.", "r²SCAN+rVV10": 682.7, "r²SCAN": 631.3, "PBEsol": 584.5, "LDA": 632.1, "one-shot HSE06": 601.4, "HSE06": 600.4}, {"member": "ZrO2", "note": "A film that we count as having left this phase is 0.37 J/m² lower in r²SCAN+rVV10. Any faces with which it leaves its phase are passed over, so its faces needn't be those that it has at other thicknesses.", "r²SCAN+rVV10": 618.5, "r²SCAN": 569.4, "PBEsol": 529.0, "LDA": 578.2, "one-shot HSE06": 550.0, "HSE06": 549.5}, {"member": "Hf0.5Zr0.5O2", "note": "A film that we count as having left this phase is 0.40 J/m² lower in r²SCAN+rVV10. Any faces with which it leaves its phase are passed over, so its faces needn't be those that it has at other thicknesses.", "r²SCAN+rVV10": 647.0, "r²SCAN": 596.6, "PBEsol": 553.9, "LDA": 602.7, "one-shot HSE06": 572.6, "HSE06": 571.8}], "agreement": {"margin": 3.0, "all methods": {"on_each_member's_sign": {"agree": 3, "disagree": 0}, "on_each_pair's_order": {"agree": 3, "disagree": 0}}, "r²SCAN against r²SCAN+rVV10": {"on_each_member's_sign": {"agree": 3, "disagree": 0}, "on_each_pair's_order": {"agree": 3, "disagree": 0}, "mean_difference": -50.3, "mean_absolute_difference_as_percent_of_the_mean_size": 7.7, "mean_absolute_difference_in_changes_between_members_as_percent_of_their_mean_size": 3.6}, "PBEsol against r²SCAN+rVV10": {"on_each_member's_sign": {"agree": 3, "disagree": 0}, "on_each_pair's_order": {"agree": 3, "disagree": 0}, "mean_difference": -93.6, "mean_absolute_difference_as_percent_of_the_mean_size": 14.4, "mean_absolute_difference_in_changes_between_members_as_percent_of_their_mean_size": 13.6}, "LDA against r²SCAN+rVV10": {"on_each_member's_sign": {"agree": 3, "disagree": 0}, "on_each_pair's_order": {"agree": 3, "disagree": 0}, "mean_difference": -45.1, "mean_absolute_difference_as_percent_of_the_mean_size": 6.9, "mean_absolute_difference_in_changes_between_members_as_percent_of_their_mean_size": 16.0}, "one-shot HSE06 against r²SCAN+rVV10": {"on_each_member's_sign": {"agree": 3, "disagree": 0}, "on_each_pair's_order": {"agree": 3, "disagree": 0}, "mean_difference": -74.7, "mean_absolute_difference_as_percent_of_the_mean_size": 11.5, "mean_absolute_difference_in_changes_between_members_as_percent_of_their_mean_size": 19.9}, "HSE06 against r²SCAN+rVV10": {"on_each_member's_sign": {"agree": 3, "disagree": 0}, "on_each_pair's_order": {"agree": 3, "disagree": 0}, "mean_difference": -75.5, "mean_absolute_difference_as_percent_of_the_mean_size": 11.6, "mean_absolute_difference_in_changes_between_members_as_percent_of_their_mean_size": 20.7}}}, {"quantity": "the film's gap, in eV", "methods_and_checks": ["Single points, in VASP unless another code is named, on r²SCAN+rVV10 structures that the learned potential PET-MAD searched, at 0 K with static nuclei. One-shot HSE06 is HSE06's energy and levels on r²SCAN+rVV10's orbitals, without self-consistency. The crystals' ionisation energies in HSE06, one-shot or self-consistent, against 9 from photoemission on oxides and GaN: 7% off on average (our mark is 10%), and 3 are too large in size; the changes between them are 71% off (mark 50%), and 24 of 27 go the right way. This missed our marks. A search with twice the effort, from another seed, found a lower form, by over 0.02 J/m², in 0 of 40 bare films that keep their phase. The largest gain was 0.00 J/m², or 0% of their mean surface energy. The records give the forms so found, but a film with no such start may have missed as much. One-shot gaps are wider than self-consistent ones by 10% in TiO2, 32% in CeO2, and within 5% of them in our other compounds that had both."], "members": [{"member": "HfO2", "note": "A film that we count as having left this phase is 0.44 J/m² lower in r²SCAN+rVV10. Any faces with which it leaves its phase are passed over, so its faces needn't be those that it has at other thicknesses.", "r²SCAN+rVV10": 4.32, "one-shot HSE06": 5.51, "HSE06": 5.4}, {"member": "ZrO2", "note": "A film that we count as having left this phase is 0.37 J/m² lower in r²SCAN+rVV10. Any faces with which it leaves its phase are passed over, so its faces needn't be those that it has at other thicknesses.", "r²SCAN+rVV10": 4.12, "one-shot HSE06": 5.27, "HSE06": 5.17}, {"member": "Hf0.5Zr0.5O2", "note": "A film that we count as having left this phase is 0.40 J/m² lower in r²SCAN+rVV10. Any faces with which it leaves its phase are passed over, so its faces needn't be those that it has at other thicknesses.", "r²SCAN+rVV10": 4.19, "one-shot HSE06": 5.36, "HSE06": 5.25}], "agreement": {"margin": 0.05, "all methods": {"on_each_member's_sign": {"agree": 3, "disagree": 0}, "on_each_pair's_order": {"agree": 3, "disagree": 0}}, "one-shot HSE06 against r²SCAN+rVV10": {"on_each_member's_sign": {"agree": 3, "disagree": 0}, "on_each_pair's_order": {"agree": 3, "disagree": 0}, "mean_difference": 1.17, "mean_absolute_difference_as_percent_of_the_mean_size": 27.8, "mean_absolute_difference_in_changes_between_members_as_percent_of_their_mean_size": 20.0}, "HSE06 against r²SCAN+rVV10": {"on_each_member's_sign": {"agree": 3, "disagree": 0}, "on_each_pair's_order": {"agree": 3, "disagree": 0}, "mean_difference": 1.06, "mean_absolute_difference_as_percent_of_the_mean_size": 25.3, "mean_absolute_difference_in_changes_between_members_as_percent_of_their_mean_size": 15.0}}}, {"quantity": "the crystal's ionisation energy through the film's faces, as their mean, in eV", "methods_and_checks": ["Single points, in VASP unless another code is named, on r²SCAN+rVV10 structures that the learned potential PET-MAD searched, at 0 K with static nuclei. One-shot HSE06 is HSE06's energy and levels on r²SCAN+rVV10's orbitals, without self-consistency. The crystals' ionisation energies in HSE06, one-shot or self-consistent, against 9 from photoemission on oxides and GaN: 7% off on average (our mark is 10%), and 3 are too large in size; the changes between them are 71% off (mark 50%), and 24 of 27 go the right way. This missed our marks. A search with twice the effort, from another seed, found a lower form, by over 0.02 J/m², in 0 of 40 bare films that keep their phase. The largest gain was 0.00 J/m², or 0% of their mean surface energy. The records give the forms so found, but a film with no such start may have missed as much. One-shot gaps are wider than self-consistent ones by 10% in TiO2, 32% in CeO2, and within 5% of them in our other compounds that had both."], "members": [{"member": "HfO2", "note": "A film that we count as having left this phase is 0.44 J/m² lower in r²SCAN+rVV10. Any faces with which it leaves its phase are passed over, so its faces needn't be those that it has at other thicknesses.", "r²SCAN+rVV10": 7.85, "one-shot HSE06": 8.61, "HSE06": 8.6}, {"member": "ZrO2", "note": "A film that we count as having left this phase is 0.37 J/m² lower in r²SCAN+rVV10. Any faces with which it leaves its phase are passed over, so its faces needn't be those that it has at other thicknesses.", "r²SCAN+rVV10": 7.65, "one-shot HSE06": 8.4, "HSE06": 8.41}, {"member": "Hf0.5Zr0.5O2", "note": "A film that we count as having left this phase is 0.40 J/m² lower in r²SCAN+rVV10. Any faces with which it leaves its phase are passed over, so its faces needn't be those that it has at other thicknesses.", "r²SCAN+rVV10": 7.72, "one-shot HSE06": 8.48, "HSE06": 8.47}], "agreement": {"margin": 0.05, "all methods": {"on_each_member's_sign": {"agree": 3, "disagree": 0}, "on_each_pair's_order": {"agree": 3, "disagree": 0}}, "one-shot HSE06 against r²SCAN+rVV10": {"on_each_member's_sign": {"agree": 3, "disagree": 0}, "on_each_pair's_order": {"agree": 3, "disagree": 0}, "mean_difference": 0.757, "mean_absolute_difference_as_percent_of_the_mean_size": 9.8, "mean_absolute_difference_in_changes_between_members_as_percent_of_their_mean_size": 5.0}, "HSE06 against r²SCAN+rVV10": {"on_each_member's_sign": {"agree": 3, "disagree": 0}, "on_each_pair's_order": {"agree": 3, "disagree": 0}, "mean_difference": 0.753, "mean_absolute_difference_as_percent_of_the_mean_size": 9.7, "mean_absolute_difference_in_changes_between_members_as_percent_of_their_mean_size": 5.0}}}, {"quantity": "the mean surface stress, in N/m", "methods_and_checks": ["Single points, in VASP unless another code is named, on r²SCAN+rVV10 structures that the learned potential PET-MAD searched, at 0 K with static nuclei. One-shot HSE06 is HSE06's energy and levels on r²SCAN+rVV10's orbitals, without self-consistency. It hasn't been checked against measurements. A search with twice the effort, from another seed, found a lower form, by over 0.02 J/m², in 0 of 40 bare films that keep their phase. The largest gain was 0.00 J/m², or 0% of their mean surface energy. The records give the forms so found, but a film with no such start may have missed as much."], "members": [{"member": "HfO2", "note": "A film that we count as having left this phase is 0.44 J/m² lower in r²SCAN+rVV10. Any faces with which it leaves its phase are passed over, so its faces needn't be those that it has at other thicknesses.", "r²SCAN+rVV10": -0.54}, {"member": "ZrO2", "note": "A film that we count as having left this phase is 0.37 J/m² lower in r²SCAN+rVV10. Any faces with which it leaves its phase are passed over, so its faces needn't be those that it has at other thicknesses.", "r²SCAN+rVV10": -0.52}, {"member": "Hf0.5Zr0.5O2", "note": "A film that we count as having left this phase is 0.40 J/m² lower in r²SCAN+rVV10. Any faces with which it leaves its phase are passed over, so its faces needn't be those that it has at other thicknesses.", "r²SCAN+rVV10": -0.54}]}, {"quantity": "the polar shift in the film's middle, as a percentage of the crystal's", "methods_and_checks": ["Single points, in VASP unless another code is named, on r²SCAN+rVV10 structures that the learned potential PET-MAD searched, at 0 K with static nuclei. One-shot HSE06 is HSE06's energy and levels on r²SCAN+rVV10's orbitals, without self-consistency. It hasn't been checked against measurements. A search with twice the effort, from another seed, found a lower form, by over 0.02 J/m², in 0 of 40 bare films that keep their phase. The largest gain was 0.00 J/m², or 0% of their mean surface energy. The records give the forms so found, but a film with no such start may have missed as much."], "members": [{"member": "HfO2", "note": "A film that we count as having left this phase is 0.44 J/m² lower in r²SCAN+rVV10. Any faces with which it leaves its phase are passed over, so its faces needn't be those that it has at other thicknesses.", "r²SCAN+rVV10": 103.0}, {"member": "ZrO2", "note": "A film that we count as having left this phase is 0.37 J/m² lower in r²SCAN+rVV10. Any faces with which it leaves its phase are passed over, so its faces needn't be those that it has at other thicknesses.", "r²SCAN+rVV10": 105.0}, {"member": "Hf0.5Zr0.5O2", "note": "A film that we count as having left this phase is 0.40 J/m² lower in r²SCAN+rVV10. Any faces with which it leaves its phase are passed over, so its faces needn't be those that it has at other thicknesses.", "r²SCAN+rVV10": 104.0}]}]}